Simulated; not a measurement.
{"formula": "Mg3Cu2Zn", "space_group": "P4/mmm", "property": "optical response and colour of a metal", "method": {"name": "r²SCAN", "program": "dft", "known_error": "In our tests on 21 metals, its reflectance near 633 nm missed the measured one by 4 percentage points in the median, but by 19 to 28 in copper, TiN and AuAl₂, and in an earlier test by 38 in VN."}, "notes": ["The spectrum is that of independent particles, without local fields or spin–orbit coupling. The free electrons' damping isn't calculated, but taken as 0.1 eV. The transitions between bands are smeared by 0.1 eV, and their lifetimes, which would smooth peaks and dips, are left out.", "A reflectance is a flat surface's at normal incidence, and the colour is that of its mirror reflection in daylight. They and ε are means over polarisations. The film is free-standing and has that mean ε, and the sunlight is AM1.5G. The sphere is far smaller than the wavelength, and a value for a range is a mean over photon energy.", "r²SCAN puts the filled d bands of Cu too high, so any transitions from them begin too low, in a true metal by some tenths of an eV.", "The lowest plasmon is taken as the first energy at which ε₁ rises through zero with an ε₂ under 2, or under 5 if that zero is sharp. The strongest peak of energy loss can lie far higher. Over 8 eV ε₁ often grazes zero, so the plasmon can be many eV wide, and another zero could have counted. Its energy hasn't been tested against measurement."], "structure": {"cell": {"a": 3.15, "c": 9.587}, "sites": [["Mg", "1a", 0, 0, 0], ["Mg", "2g", 0, 0, 0.3206], ["Cu", "2h", 0.5, 0.5, 0.1595], ["Zn", "1d", 0.5, 0.5, 0.5]], "relaxed_in": "r²SCAN", "starting_structure": "a guess, made by putting other elements into a known structure and scaling its cell"}, "values": {"unscreened_plasma_energy_of_free_electrons_eV": 8.13, "least_unscreened_plasma_energy_over_polarisations_eV": 7.98, "polarisation_of_plasmon_and_onset": "none, as they are those of the mean ε", "lowest_plasmon_eV": 12.0, "interband_onset_eV": null, "reflectance_percent": {"450 nm": 83, "550 nm": 87, "633 nm": 87, "650 nm": 86}, "permittivity_at_633_nm": {"ε1": -33, "ε2": 15}, "interband_ε2": {"0.5 eV": 33, "0.75 eV": 32, "1 eV": 22, "1.25 eV": 34, "1.5 eV": 48, "2 eV": 13, "3 eV": 3.7, "5 eV": 2.7}, "plasmonic_quality_−ε1/ε2_at_633_nm": 2.1, "colour_CIELAB": {"L*": 95, "a*": -1, "b*": 3, "C*": 3}, "sunlight_absorbed_by_an_opaque_piece_percent": 16, "daylight_through_a_10_nm_film_percent": 22, "width_of_hyperbolic_range_eV": 0.0, "absorption_of_a_small_sphere_in_water_um2_per_um3": {"400 to 700 nm": 8.1, "700 to 1350 nm": 2.2}, "mean_interband_ε2_from_800_to_2500_nm": 33}, "ground_state": {"method": "r²SCAN", "program": "dft", "energy_above_hull_meV_per_atom": 82, "magnetic_order": "none"}, "notes_on_the_results": {"notes": ["The free electrons' plasma energy is 8.13 eV (8.2 across c and 8.0 along c). With the transitions between bands, the lowest plasmon lies at 12.00 eV, where the mean ε₁ rises through zero and ε₂, with the free electrons' part, is 0.68.", "Up to 8 eV, the mean ε₂ of the transitions between bands has local peaks of 49 at 1.4 eV and 5.6 at 3.8 eV. It is already over 1 at 0.3 eV, the lowest energy that is looked at, so no onset is given. A clear window, in which it stays under 1 just above the plasmon, is looked for only where the plasmon lies under 5 eV.", "The absorption of a small sphere of it in water has no strong, clear peak between 0.5 and 5 eV, but rises to 180 μm² per μm³ by 5 eV. The sphere's plasmon needs ε₁ near −3.5 and a small ε₂."]}, "run_times": {"this_property": ["r²SCAN single point with independent-particle optics (6 atoms, 588 k-points, 147-point k-mesh for the optics, 72 bands, k·p interpolation between the k-points): 38 s on 4 vCPUs (AMD EPYC)."]}}